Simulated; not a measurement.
{"subject": "A step of wet etching: the Si–N bond of Si(OH)₃–N(SiH₃)₂, attacked in water by water, helped by F⁻, with 3 further water molecules", "context": "The cluster is a free molecule that stands for one site of silicon nitride, with no lattice to hold it. The etchant is met in ammonium fluoride. Clusters and etchants are crossed systematically, so this needn't be a workable etch, and one step's rate isn't a film's etch rate.", "cluster_smiles": "O[Si:1](O)(O)[N:2]([SiH3])[SiH3]", "etchant_smiles": "[OH2:3].[F-]", "numbered_atoms": "1 is the centre, 2 leaves it, and 3 or an atom like it attacks. Protons on N, O, S and halogens are free to move, so the names are of the starting forms.", "total_charge": -1, "method": {"search": "A learned potential (OrbMol-v2), with a correction for the solvent that we fitted to DFT, searched at random for the complexes, intermediates and saddles, with protons passing directly or by way of the other molecules. It kept only paths on which the named etchant breaks the named bond, though a water may bind the centre too, and which leave the cluster's other bonds whole. So an attack by another of the molecules, on another bond or on a capping group may be faster. Most of that search ran on a quicker network that we taught to copy the potential, which then refined the lowest. All structures are closed shells, so no path by way of radicals, or of the solid's own electrons and holes, was searched.", "structures_and_vibrations": "B3LYP-D4 in PySCF, in a C-PCM continuum of water with SMD's radii (but at least 2 Å for metals), then converged the lowest candidates, followed each saddle downhill to both its ends by relaxations in short steps, and gave the vibrations, by differences of its forces. Its basis is def2-SVP on H to F, and def2-TZVP on heavier atoms without the main groups' f functions, with diffuse functions on N, chalcogens and halogens. Every structure, vibration and energy here is from DFT or beyond. ", "energies": "Final energies are single points by PySCF, in the def2-TZVPD basis with density fitting, in SMD's continuum of water at 25 °C, with SMD18's radii for Br and I and at least 2 Å for each metal. Elements past Kr have def2's scalar-relativistic core potentials, and there is no other relativity, no spin–orbit coupling and no counterpoise correction. The second continuum is C-PCM, with 1.2 times the van der Waals radii (1.32 Å for H, and at least 2.4 Å for metals) and no surface tensions. The values in a vacuum are on the same structures. There most ions with two or more negative charges don't bind their last electrons, which only the basis holds in. CCSD(T) is a composite estimate of its basis limit in a vacuum, with ωB97M-V's solvation energy added: Hartree–Fock in quadruple zeta, MP2's correlation extrapolated from triple and quadruple zeta (both by PySCF), and Psi4's DLPNO-CCSD(T) less its local MP2 in triple zeta, with its normal cut-offs, but for a tight one on pairs and looser ones on triples. The bases are jun-cc-pV(n+d)Z for H, B to F and Al to Cl, cc-pwCVnZ for the d block, and aug-cc-pwCVnZ less its highest diffuse shell for the heavier p block, with core potentials from Cu on. The d block's outer cores and the heavier p block's d shells are correlated, and other cores are frozen. On 14 small reactions of ours, the local approximation was 0.014 eV (0.6% of their mean size) from canonical CCSD(T) on average, and at most 0.04 eV (3%), and bound every complex a little too weakly.", "charges_and_bond_orders": "Charges, Wiberg's bond orders (both in intrinsic atomic orbitals) and frontier levels are ωB97M-V's in SMD. Atoms are numbered by their lines in that point's own structure, and angles are in degrees.", "free_energies": "A free energy adds to each method's energy the zero-point and thermal terms of a rigid rotor and harmonic oscillator, with Grimme's free-rotor entropy for soft modes, at 1 mol/L. Each state is the lowest arrangement that was found for it, with no symmetry number or entropy of conformers, so values are for one bond. Changes of conformer and of hydrogen bonds, the moves of protons away from an intermediate's centre or within the reactants' and products' complexes, and a metal's uptake of water are all taken to be fast.", "barriers_and_rates": "The barrier is the largest rise in free energy along the path, from the separate reactants, their complex, or any intermediate that is reached before that rise's top. B3LYP-D4, with estimated thermal terms, judges which minima off the path are so reached. But where such a minimum seemed deep enough to raise the barrier, and its way in lay within about 30 kJ/mol of that top, ωB97M-V at 25 °C settles it for all methods. Every method's barrier is along the path that is lowest by ωB97M-V, which needn't be its own lowest. Rates are Eyring's, with no tunnelling or recrossing. The continuum is that of pure water at 25 °C at every temperature, which is a rough stand-in for a hot or concentrated bath, and its own entropy is counted in the energy. Bringing molecules together costs a gas's entropy here, so a barrier from the separate reactants probably grows too fast with temperature, by roughly 15 kJ/mol in 100 K, and these rates give no reliable activation energy."}, "known_errors": "These calculations missed their check against measurements, in every method. On 31 measured rates of molecules in water, ωB97M-V's barriers are 13 kJ/mol (17%) off on average, which is over a hundredfold in rate. It orders 49 of 53 clearly different pairs of molecules' rates rightly, but its differences are about as far off as the measured ones are large. Against 19 etch rates of Si, Ge and their compounds, each taken as one site's barrier, it's 27 kJ/mol (30%) off, and orders only 16 of 21 clear pairs rightly, so it doesn't predict selectivities. Its 22 activation energies are 30 kJ/mol (51%) too low on average. No molecule tested an oxidation, fluoride's attack on Si, or any bond of Si or Ge but Si–O, and nothing tested HfO₂, ZrO₂, a low-k film or any III–V compound but AlN. For Si–N bonds, ωB97M-V's barriers are 38 kJ/mol (40%) too low on average against six etch rates of silicon nitride, and they wrongly make it faster than silica in dilute HF. Water's own path also runs in such a bath, so a barrier above water's doesn't mean that this etchant slows the step. In our own tests, three new searches in place of the one, with an earlier and less thorough way of following them up, moved 102 barriers by 4 kJ/mol (6%) on average, 13 of them by over 10, and by at most 26. Converging and vibrating the structures again in a triple-zeta basis on every atom moved 21 smaller cases' barriers by 1.2 kJ/mol (1.4%) on average, and by at most 4. The forces leave out the grid's response. Adding it, on a finer grid, moved 34 structures' free energies by 0.3 kJ/mol on average (0.4% of a typical barrier), and by at most 3.", "separate_reactants": {"about": "The zero of every level is the cluster alone at 1 mol/L, and the etchant together with its waters at 1 mol/L, each in the continuum. The etchant's waters are arranged as in a further search, for forms with fewer hydrogen bonds, whose softer vibrations lower the free energy. ", "cluster": {"centre": "Si2", "centre's_charge": 1.9, "centre's_neighbours": [{"atoms": "Si2–N5", "group": "N(Si)(Si), which leaves", "length_ang": 1.715, "bond_order": 0.74, "charge": -1.35, "hydrogen_bonds_accepted": 0}, {"atoms": "Si2–O1", "group": "OH", "length_ang": 1.641, "bond_order": 0.75, "charge": -0.9, "hydrogen_bonds_accepted": 0, "angle_from_the_leaving_atom": 103}, {"atoms": "Si2–O3", "group": "OH", "length_ang": 1.64, "bond_order": 0.75, "charge": -0.91, "hydrogen_bonds_accepted": 0, "angle_from_the_leaving_atom": 114}, {"atoms": "Si2–O4", "group": "OH", "length_ang": 1.64, "bond_order": 0.75, "charge": -0.91, "hydrogen_bonds_accepted": 0, "angle_from_the_leaving_atom": 114}], "highest_filled_eV": -9.952, "lowest_empty_eV": 0.668}, "etchant_with_its_waters": {"molecules": "F⁻ + 4 H₂O", "highest_filled_eV": -11.175, "imaginary_modes_counted_as_real_per_cm": ["52i", "10i"]}}, "mechanism": "direct: no adduct of the new group was found to lie on the path", "lowest_path_found": [{"point": "the reactants' complex", "molecules": "Si₃H₉NO₃ + F⁻ + 4 H₂O", "free_energy_at_25_C_kJ_per_mol": {"ωB97M-V": 22.7, "PBE0-D3(BJ)": 15.0, "r²SCAN-D4": 10.9, "LC-ωPBE-D3(BJ)": 26.8, "ωB97M-V in C-PCM": 10.6}, "energy_without_thermal_terms_by_ωB97M-V_kJ_per_mol": -65.1, "centre": "Si2", "centre's_charge": 1.87, "centre's_neighbours": [{"atoms": "Si2–N5", "group": "N(Si)(Si), which leaves", "length_ang": 1.722, "bond_order": 0.73, "charge": -1.35, "hydrogen_bonds_accepted": 0}, {"atoms": "Si2–O1", "group": "OH", "length_ang": 1.643, "bond_order": 0.74, "charge": -0.92, "hydrogen_bonds_accepted": 1, "angle_from_the_leaving_atom": 108}, {"atoms": "Si2–O3", "group": "OH", "length_ang": 1.638, "bond_order": 0.75, "charge": -0.94, "hydrogen_bonds_accepted": 0, "angle_from_the_leaving_atom": 108}, {"atoms": "Si2–O4", "group": "OH", "length_ang": 1.636, "bond_order": 0.77, "charge": -0.94, "hydrogen_bonds_accepted": 0, "angle_from_the_leaving_atom": 109}]}, {"point": "saddle 1", "what": "Between the two ends of its descents, Si2–O12 forms, Si2–N5 breaks and H28 moves from O12 to F9.", "unstable_mode_per_cm": "182i", "that_mode_mostly_changes": ["O12–H28", "F9–H28", "Si2–N5"], "free_energy_at_25_C_kJ_per_mol": {"ωB97M-V": 113.1, "PBE0-D3(BJ)": 112.8, "r²SCAN-D4": 100.2, "LC-ωPBE-D3(BJ)": 117.1, "ωB97M-V in C-PCM": 104.8}, "energy_without_thermal_terms_by_ωB97M-V_kJ_per_mol": 27.6, "centre": "Si2", "centre's_charge": 1.82, "centre's_neighbours": [{"atoms": "Si2–N5", "group": "NH(Si)(Si), which leaves", "length_ang": 2.175, "bond_order": 0.29, "charge": -1.11, "hydrogen_bonds_accepted": 0}, {"atoms": "Si2–O1", "group": "OH", "length_ang": 1.668, "bond_order": 0.7, "charge": -0.9, "hydrogen_bonds_accepted": 0, "angle_from_the_leaving_atom": 83}, {"atoms": "Si2–O3", "group": "O", "length_ang": 1.602, "bond_order": 0.9, "charge": -1.05, "hydrogen_bonds_accepted": 3, "angle_from_the_leaving_atom": 90}, {"atoms": "Si2–O4", "group": "OH", "length_ang": 1.67, "bond_order": 0.69, "charge": -0.91, "hydrogen_bonds_accepted": 0, "angle_from_the_leaving_atom": 83}, {"atoms": "Si2–O12", "group": "OH₂", "length_ang": 1.831, "bond_order": 0.49, "charge": -0.79, "hydrogen_bonds_accepted": 0, "angle_from_the_leaving_atom": 172}], "other_changing_bonds": [{"atoms": "F9–H28", "length_ang": 1.141, "bond_order": 0.41}, {"atoms": "O12–H28", "length_ang": 1.207, "bond_order": 0.42}]}, {"point": "the products' complex", "molecules": "SiH₄O₄ + Si₂H₇N + F⁻ + 3 H₂O", "free_energy_at_25_C_kJ_per_mol": {"ωB97M-V": -4.1, "PBE0-D3(BJ)": -11.4, "r²SCAN-D4": -18.1, "LC-ωPBE-D3(BJ)": 0.2, "ωB97M-V in C-PCM": -6.1}, "energy_without_thermal_terms_by_ωB97M-V_kJ_per_mol": -82.1, "centre": "Si2", "centre's_charge": 1.93, "centre's_neighbours": [{"atoms": "Si2–N5", "group": "NH(Si)(Si), which leaves", "length_ang": 3.876, "bond_order": 0, "charge": -1.18, "hydrogen_bonds_accepted": 1}, {"atoms": "Si2–O1", "group": "OH", "length_ang": 1.634, "bond_order": 0.76, "charge": -0.96, "hydrogen_bonds_accepted": 0}, {"atoms": "Si2–O3", "group": "OH", "length_ang": 1.629, "bond_order": 0.76, "charge": -0.95, "hydrogen_bonds_accepted": 0}, {"atoms": "Si2–O4", "group": "OH", "length_ang": 1.639, "bond_order": 0.74, "charge": -0.94, "hydrogen_bonds_accepted": 0}, {"atoms": "Si2–O12", "group": "OH", "length_ang": 1.642, "bond_order": 0.73, "charge": -0.92, "hydrogen_bonds_accepted": 0}], "imaginary_modes_counted_as_real_per_cm": ["18i"]}], "barrier": {"at_25_C_kJ_per_mol": {"ωB97M-V": 113.1, "PBE0-D3(BJ)": 112.8, "r²SCAN-D4": 100.2, "LC-ωPBE-D3(BJ)": 117.1, "ωB97M-V in C-PCM": 104.8}, "range_over_the_methods_kJ_per_mol": 16.9, "that_range_as_percent_of_ωB97M-V's_barrier": 15, "by_ωB97M-V_it_runs": "from the separate reactants to saddle 1", "its_parts_by_ωB97M-V_kJ_per_mol": {"energy_in_a_vacuum": -52.3, "the_continuum": 79.9, "zero_point_energy": 12.7, "thermal_enthalpy": -10.6, "minus_T_times_entropy": 83.3}, "the_same_rise_by_the_structures'_B3LYP-D4_kJ_per_mol": 120.9}, "rates": [{"celsius": 25, "barrier_by_ωB97M-V_kJ_per_mol": 113.1, "log10_of_the_rate_per_second_with_1_mol_per_L_of_etchant": {"ωB97M-V": -7.0, "PBE0-D3(BJ)": -7.0, "r²SCAN-D4": -4.8, "LC-ωPBE-D3(BJ)": -7.7, "ωB97M-V in C-PCM": -5.6}, "log10_of_the_dilute_rate_constant_from_the_separate_reactants_by_ωB97M-V_L_per_mol_s": -7.0}, {"celsius": 80, "barrier_by_ωB97M-V_kJ_per_mol": 127.7, "log10_of_the_rate_per_second_with_1_mol_per_L_of_etchant": {"ωB97M-V": -6.0, "PBE0-D3(BJ)": -6.0, "r²SCAN-D4": -4.1, "LC-ωPBE-D3(BJ)": -6.6, "ωB97M-V in C-PCM": -4.8}}], "another_path": {"mechanism": "associative: the centre takes a new group, and the bond breaks afterwards", "points": ["the reactants' complex", {"point": "saddle 2", "what": "Between the two ends of its descents, Si2–O12 forms and H28 moves from O12 to F9.", "unstable_mode_per_cm": "89i", "that_mode_mostly_changes": ["O12–H28", "F9–H28", "Si2–O12"], "free_energy_at_25_C_kJ_per_mol": {"ωB97M-V": 79.3, "PBE0-D3(BJ)": 77.5, "r²SCAN-D4": 72.0, "LC-ωPBE-D3(BJ)": 82.4, "ωB97M-V in C-PCM": 68.6}, "energy_without_thermal_terms_by_ωB97M-V_kJ_per_mol": -5.5, "centre": "Si2", "centre's_charge": 1.83, "centre's_neighbours": [{"atoms": "Si2–N5", "group": "N(Si)(Si), which leaves", "length_ang": 1.76, "bond_order": 0.68, "charge": -1.33, "hydrogen_bonds_accepted": 0}, {"atoms": "Si2–O1", "group": "OH", "length_ang": 1.681, "bond_order": 0.71, "charge": -0.93, "hydrogen_bonds_accepted": 0, "angle_from_the_leaving_atom": 119}, {"atoms": "Si2–O3", "group": "OH", "length_ang": 1.756, "bond_order": 0.55, "charge": -0.88, "hydrogen_bonds_accepted": 1, "angle_from_the_leaving_atom": 93}, {"atoms": "Si2–O4", "group": "OH", "length_ang": 1.678, "bond_order": 0.69, "charge": -0.9, "hydrogen_bonds_accepted": 1, "angle_from_the_leaving_atom": 118}, {"atoms": "Si2–O12", "group": "OH₂", "length_ang": 1.907, "bond_order": 0.41, "charge": -0.76, "hydrogen_bonds_accepted": 0, "angle_from_the_leaving_atom": 88}], "other_changing_bonds": [{"atoms": "F9–H28", "length_ang": 1.149, "bond_order": 0.4}, {"atoms": "O12–H28", "length_ang": 1.193, "bond_order": 0.43}]}, {"point": "intermediate 1", "what": "an adduct", "molecules": "Si₃H₁₀NO₄⁻ + HF + 3 H₂O", "free_energy_at_25_C_kJ_per_mol": {"ωB97M-V": 77.7, "PBE0-D3(BJ)": 78.0, "r²SCAN-D4": 74.4, "LC-ωPBE-D3(BJ)": 81.5, "ωB97M-V in C-PCM": 68.9}, "energy_without_thermal_terms_by_ωB97M-V_kJ_per_mol": -12.1, "centre": "Si2", "centre's_charge": 1.82, "centre's_neighbours": [{"atoms": "Si2–N5", "group": "N(Si)(Si), which leaves", "length_ang": 1.76, "bond_order": 0.68, "charge": -1.33, "hydrogen_bonds_accepted": 0}, {"atoms": "Si2–O1", "group": "OH", "length_ang": 1.687, "bond_order": 0.7, "charge": -0.92, "hydrogen_bonds_accepted": 0, "angle_from_the_leaving_atom": 120}, {"atoms": "Si2–O3", "group": "OH", "length_ang": 1.702, "bond_order": 0.66, "charge": -0.88, "hydrogen_bonds_accepted": 1, "angle_from_the_leaving_atom": 120}, {"atoms": "Si2–O4", "group": "OH", "length_ang": 1.773, "bond_order": 0.54, "charge": -0.88, "hydrogen_bonds_accepted": 1, "angle_from_the_leaving_atom": 91}, {"atoms": "Si2–O10", "group": "OH", "length_ang": 1.825, "bond_order": 0.48, "charge": -0.82, "hydrogen_bonds_accepted": 1, "angle_from_the_leaving_atom": 90}]}, {"point": "saddle 3", "what": "Between the two ends of its descents, Si2–N5 breaks, H22 moves from O8 to N5 and H29 moves from F9 to O8.", "unstable_mode_per_cm": "806i", "that_mode_mostly_changes": ["N5–H22", "O8–H22"], "free_energy_at_25_C_kJ_per_mol": {"ωB97M-V": 120.8, "PBE0-D3(BJ)": 114.3, "r²SCAN-D4": 100.8, "LC-ωPBE-D3(BJ)": 122.1, "ωB97M-V in C-PCM": 111.8}, "energy_without_thermal_terms_by_ωB97M-V_kJ_per_mol": 26.1, "centre": "Si2", "centre's_charge": 1.82, "centre's_neighbours": [{"atoms": "Si2–N5", "group": "N(Si)(Si), which leaves", "length_ang": 1.966, "bond_order": 0.46, "charge": -1.25, "hydrogen_bonds_accepted": 1}, {"atoms": "Si2–O1", "group": "OH", "length_ang": 1.706, "bond_order": 0.63, "charge": -0.87, "hydrogen_bonds_accepted": 1, "angle_from_the_leaving_atom": 85}, {"atoms": "Si2–O3", "group": "OH", "length_ang": 1.686, "bond_order": 0.68, "charge": -0.91, "hydrogen_bonds_accepted": 0, "angle_from_the_leaving_atom": 87}, {"atoms": "Si2–O4", "group": "OH", "length_ang": 1.756, "bond_order": 0.6, "charge": -0.96, "hydrogen_bonds_accepted": 0, "angle_from_the_leaving_atom": 174}, {"atoms": "Si2–O12", "group": "OH", "length_ang": 1.677, "bond_order": 0.69, "charge": -0.9, "hydrogen_bonds_accepted": 1, "angle_from_the_leaving_atom": 94}], "other_changing_bonds": [{"atoms": "N5–H22", "length_ang": 1.396, "bond_order": 0.34}, {"atoms": "O8–H22", "length_ang": 1.151, "bond_order": 0.49}, {"atoms": "O8–H29", "length_ang": 1.073, "bond_order": 0.58}, {"atoms": "F9–H29", "length_ang": 1.328, "bond_order": 0.26}]}, "the products' complex"], "barrier_at_25_C_kJ_per_mol": {"ωB97M-V": 120.8, "PBE0-D3(BJ)": 114.3, "r²SCAN-D4": 100.8, "LC-ωPBE-D3(BJ)": 122.1, "ωB97M-V in C-PCM": 111.8}}, "net_reaction": {"about": "That bond's reaction with the neutral reagent, between separate molecules in the continuum with no explicit water, each at 1 mol/L but for water, which is pure. Against eight measured equilibria, ωB97M-V's net reactions are 28 kJ/mol (109%) too favourable for the four in which HF replaces a borate's OH, and 6 (47%) off on average for the rest.", "smiles": "O + O[Si](O)(O)N([SiH3])[SiH3] >> O[Si](O)(O)O + [SiH3]N[SiH3]", "free_energy_at_25_C_kJ_per_mol": {"ωB97M-V": -39.7, "PBE0-D3(BJ)": -37.3, "r²SCAN-D4": -43.1, "LC-ωPBE-D3(BJ)": -34.2, "CCSD(T)": -39.4, "ωB97M-V in C-PCM": -42.1}, "energy_without_thermal_terms_by_ωB97M-V_kJ_per_mol": -20.1}, "other_saddles_or_held_points": {"about": "These are the structures' own B3LYP-D4 energies, with no thermal terms, above the reactants' complex. None is on the paths above.", "list": [{"between": ["the reactants' complex", "an adduct"], "is_a_saddle": true, "energy_kJ_per_mol": 49.9, "changing_bonds_ang": ["Si–F 2.18"]}, {"between": ["the products' complex", "an adduct"], "is_a_saddle": true, "energy_kJ_per_mol": 66.0, "changing_bonds_ang": ["Si–N 2.38"]}, {"between": ["the reactants' complex", "an adduct"], "is_a_saddle": true, "energy_kJ_per_mol": 111.0, "changing_bonds_ang": ["Si–O 2.21"]}, {"between": ["intermediate 1", "an adduct"], "is_a_saddle": true, "energy_kJ_per_mol": 111.5, "changing_bonds_ang": ["N–H 1.37", "O–H 1.17", "O–H 1.07", "F–H 1.32"]}, {"between": ["the products' complex", "an adduct"], "is_a_saddle": true, "energy_kJ_per_mol": 130.3, "changing_bonds_ang": ["Si–N 2.02", "O–H 1.14", "O–H 1.30", "O–H 1.46", "O–H 1.06"]}]}, "starts_in_the_search": 8678, "series": ["Si–N(SiH₃)₂, with NH₂ or OH on the centre, in which what changes is the number of OH groups on the centre", "Si(OH)₃ bound to N, in which what changes is the group that leaves", "Si(OH)₃ bound to SiH₃ through a bridge, in which what changes is the bridge", "Si(OH)₃–N(SiH₃)₂ with each etchant"], "structures_ang": {"the separate cluster": ["O 1.370 1.654 0.759", "Si 0.498 1.068 -0.501", "O 1.405 0.837 -1.848", "O -0.605 2.141 -1.068", "N -0.192 -0.372 0.126", "Si 0.093 -0.876 1.779", "Si -1.209 -1.384 -0.876", "H 1.863 2.482 0.658", "H 2.133 0.199 -1.802", "H -1.312 2.427 -0.471", "H 1.529 -1.132 2.041", "H -0.408 0.120 2.756", "H -0.659 -2.144 1.958", "H -0.630 -2.744 -1.007", "H -2.565 -1.513 -0.288", "H -1.310 -0.761 -2.216"], "the reactants' complex": ["O 0.095 0.019 -1.068", "Si 0.407 0.762 0.363", "O -0.685 0.318 1.500", "O 0.388 2.390 0.201", "N 1.968 0.271 0.900", "Si 2.117 -0.658 2.369", "Si 3.401 0.617 -0.030", "O 0.025 -2.729 -0.771", "F -2.062 0.751 -2.153", "O -1.751 3.165 -1.273", "O -2.051 -1.925 0.956", "O -3.741 -0.725 -0.843", "H -0.759 0.285 -1.546", "H -1.199 -0.526 1.348", "H -0.369 2.769 -0.321", "H 3.559 -0.988 2.515", "H 1.346 -1.924 2.309", "H 1.687 0.104 3.566", "H 4.373 1.415 0.760", "H 4.081 -0.635 -0.450", "H 3.012 1.383 -1.237", "H 0.826 -2.979 -0.287", "H 0.133 -1.765 -0.954", "H -1.936 2.271 -1.681", "H -1.514 3.742 -2.015", "H -1.371 -2.367 0.400", "H -2.701 -1.560 0.305", "H -3.122 -0.157 -1.386", "H -4.156 -1.328 -1.477"], "saddle 1": ["O 0.991 -1.121 -1.624", "Si 0.516 0.077 -0.565", "O 0.652 -0.152 1.015", "O -0.431 1.301 -1.191", "N -1.362 -1.020 -0.573", "Si -2.670 0.001 0.079", "Si -1.699 -1.815 -2.133", "O 3.249 -0.119 1.505", "F 1.598 3.316 -0.405", "O -0.425 -2.274 2.077", "O 0.685 2.351 2.137", "O 2.050 1.050 -0.794", "H 1.833 -0.951 -2.071", "H 0.012 -1.430 1.735", "H -0.044 2.191 -1.154", "H -3.296 0.726 -1.047", "H -3.685 -0.897 0.687", "H -2.168 0.921 1.115", "H -3.157 -2.111 -2.185", "H -0.963 -3.090 -2.217", "H -1.384 -0.899 -3.245", "H -1.159 -1.747 0.130", "H 3.432 0.578 2.151", "H -1.085 -1.976 2.719", "H 2.246 -0.175 1.458", "H 0.643 1.419 1.795", "H 0.994 2.859 1.363", "H 1.887 2.230 -0.604", "H 2.739 0.756 -0.160"], "the products' complex": ["O -1.581 2.486 1.140", "Si -0.458 1.807 2.114", "O 1.061 2.205 1.679", "O -0.672 0.185 2.209", "N 0.258 -1.402 0.062", "Si -0.992 -2.604 -0.113", "Si 1.920 -1.724 0.473", "O -2.344 1.154 -1.042", "F -0.021 0.530 -1.981", "O 0.777 -1.381 -3.600", "O 1.695 2.126 -0.907", "O -0.612 2.435 3.623", "H -1.892 1.974 0.341", "H 1.296 2.194 0.709", "H -0.353 -0.377 1.456", "H -0.992 -3.455 1.102", "H -0.804 -3.482 -1.298", "H -2.295 -1.910 -0.248", "H 2.552 -0.487 0.986", "H 2.713 -2.205 -0.691", "H 1.933 -2.773 1.521", "H -1.469 0.883 -1.443", "H -2.786 0.323 -0.812", "H 1.238 -2.012 -3.028", "H 0.482 -0.659 -2.987", "H 0.169 -0.659 -0.660", "H 1.595 2.991 -1.330", "H 1.031 1.530 -1.360", "H -1.452 2.308 4.087"], "saddle 2": ["O -0.654 -2.021 1.452", "Si -0.251 -0.620 0.615", "O -1.104 -1.204 -0.805", "O -1.165 0.782 0.736", "N 1.297 -0.544 -0.219", "Si 1.448 -1.401 -1.724", "Si 2.637 0.338 0.450", "O -2.104 -0.046 -2.988", "F 0.833 -1.617 3.839", "O -0.198 3.298 1.240", "O -3.115 1.595 -1.050", "O 0.637 0.015 2.178", "H -0.288 -2.111 2.350", "H -1.450 -2.102 -0.715", "H -1.870 0.935 0.066", "H 0.981 -2.808 -1.650", "H 2.899 -1.471 -2.051", "H 0.798 -0.738 -2.883", "H 3.655 0.468 -0.631", "H 2.298 1.727 0.846", "H 3.328 -0.333 1.581", "H -1.379 0.325 -3.513", "H -1.661 -0.504 -2.222", "H 0.762 3.213 1.137", "H -0.539 2.390 1.050", "H -2.844 1.081 -1.850", "H -4.006 1.279 -0.840", "H 0.779 -0.766 3.068", "H 0.275 0.840 2.534"], "intermediate 1": ["O -1.020 -1.035 2.503", "Si -0.627 -0.519 0.945", "O -1.835 -0.493 -0.254", "O -0.977 1.152 1.421", "N 1.029 -0.079 0.544", "Si 1.699 1.341 1.289", "Si 1.977 -1.060 -0.528", "O -1.475 2.996 -0.457", "F 0.629 -4.051 1.685", "O -0.291 -2.232 0.414", "O -1.241 -0.621 -2.922", "O -0.019 1.928 -2.608", "H -1.000 -1.994 2.624", "H -2.338 0.334 -0.250", "H -1.447 1.246 2.260", "H 3.180 1.252 1.136", "H 1.308 2.632 0.669", "H 1.450 1.408 2.750", "H 1.260 -1.453 -1.764", "H 2.551 -2.281 0.094", "H 3.139 -0.239 -0.971", "H -1.064 3.830 -0.184", "H -1.286 2.359 0.285", "H 0.245 -3.265 1.145", "H -0.935 -2.588 -0.215", "H -1.449 -0.668 -1.957", "H -0.514 -1.251 -3.042", "H -0.523 2.302 -1.851", "H -0.425 1.048 -2.762"], "saddle 3": ["O -0.032 1.172 -1.438", "Si -1.048 -0.072 -0.863", "O -2.672 0.186 -0.489", "O -1.506 -0.570 -2.483", "N -0.642 0.653 0.919", "Si -0.571 2.412 0.947", "Si -1.601 -0.034 2.221", "O 1.767 0.015 1.439", "F 1.104 -2.274 1.550", "O 1.902 -2.023 -2.115", "O 2.649 0.460 -1.057", "O -0.315 -1.548 -0.549", "H -0.118 1.311 -2.393", "H -3.261 -0.112 -1.197", "H -0.802 -1.018 -2.972", "H -1.583 3.063 0.085", "H 0.783 2.911 0.618", "H -0.857 2.840 2.348", "H -1.947 -1.444 1.938", "H -0.807 0.005 3.479", "H -2.849 0.732 2.467", "H 0.689 0.343 1.206", "H 2.246 0.155 0.572", "H 2.336 -2.822 -1.780", "H 1.070 -1.943 -1.586", "H 2.576 -0.437 -1.457", "H 1.764 0.850 -1.244", "H 0.134 -1.771 0.304", "H 1.593 -1.039 1.531"]}, "run_times": ["search by a learned potential (OrbMol-v2) plus a model of solvation (29 atoms): 788 s on 32 vCPUs (AMD EPYC).", "convergence of saddles, with the descents to their ends, by B3LYP-D4 in C-PCM water, in PySCF, 9 runs (29 atoms): 81 to 1,255 s each on 8 vCPUs (AMD EPYC, Intel Xeon).", "relaxation of the lowest candidates by B3LYP-D4 in C-PCM water, in PySCF, 3 runs (29 atoms): 560 to 592 s each on 8 vCPUs (AMD EPYC, Intel Xeon).", "vibrations by B3LYP-D4 in C-PCM water, in PySCF, 6 runs (29 atoms): 557 to 900 s each on 32 vCPUs (AMD EPYC, Intel Xeon).", "search by a learned potential (OrbMol-v2) plus a model of solvation, 2 runs (13 to 16 atoms): 198 to 417 s each on 16 vCPUs (AMD EPYC).", "relaxation of the lowest candidates by B3LYP-D4 in C-PCM water, in PySCF, 5 runs (3 to 16 atoms): 17 to 279 s each on 4 vCPUs (AMD EPYC, Intel Xeon).", "vibrations by B3LYP-D4 in C-PCM water, in PySCF (16 atoms): 222 s on 16 vCPUs (Intel Xeon).", "vibrations by B3LYP-D4 in C-PCM water, in PySCF, 4 runs (3 to 13 atoms): 7 to 176 s each on 4 vCPUs (AMD EPYC).", "search by a learned potential (OrbMol-v2) plus a model of solvation, 3 runs (3 to 10 atoms): 10 to 208 s each on 4 vCPUs (AMD EPYC).", "def2-TZVPD single points in PySCF, in four functionals in SMD water, and in ωB97M-V also in C-PCM and a vacuum, 6 runs (29 atoms): 629 to 746 s each on 8 vCPUs (AMD EPYC, Intel Xeon).", "def2-TZVPD single points in PySCF, in four functionals in SMD water, and in ωB97M-V also in C-PCM and a vacuum, 5 runs (3 to 16 atoms): 18 to 285 s each on 4 vCPUs (AMD EPYC, Intel Xeon)."]}